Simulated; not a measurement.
{"formula": "Y2PtAuIn4", "space_group": "Amm2", "property": "plasma frequency and Fermi velocity", "method": {"name": "r²SCAN", "program": "The DFT code and BoltzTraP2 26.3.1", "known_error": "In our tests on 28 metals, its plasma frequencies missed the measured ones by 13% in the median and were mostly too high, most of all in the magnets Fe and FeSn, at 1.7 and 2.6 times the measured."}, "notes": ["BoltzTraP2 interpolated the bands from 1400 irreducible k-points. The sums over the Fermi surface are at 300 K, without spin–orbit coupling. The plasma frequency is Drude's, unscreened. All electrons are taken to have one mean free path λ, which isn't calculated. Correlations that make electrons heavier are left out."], "values": {"plasma_frequency_eV": 3.49, "rms_fermi_velocity_1e5_m_per_s": 6.52, "resistivity_times_mean_free_path_1e-16_ohm_m2": 27.9, "lowest_plasma_frequency_eV": 2.99, "highest_plasma_frequency_eV": 4.05, "resistivity_times_mean_free_path_along_best_axis_1e-16_ohm_m2": 20.9, "resistivity_times_mean_free_path_along_worst_axis_1e-16_ohm_m2": 35.6}, "structure": {"cell": {"a": 7.411, "b": 4.524, "c": 10.651}, "sites": [["Y", "2a", 0, 0, 0], ["Y", "2b", 0.5, 0, 0.1534], ["Pt", "2a", 0, 0, 0.2847], ["Au", "2b", 0.5, 0, 0.8665], ["In", "4c", 0.1976, 0, 0.7095], ["In", "4c", 0.2953, 0, 0.4419]], "relaxed_in": "r²SCAN", "starting_structure": "a calculated one from the Open Quantum Materials Database"}, "ground_state": {"method": "r²SCAN", "program": "dft", "energy_above_hull_meV_per_atom": 23, "magnetic_order": "none"}, "notes_on_the_results": {"notes": ["The plasma frequency is 4.05 eV along b, 3.35 along c and 2.99 along a, with a root mean square of 3.49. On their own k-mesh, these sums have 0.25 states per eV and atom at the Fermi level.", "The resistivity times λ is 20.9 × 10⁻¹⁶ Ω m² along b, 31.9 along c and 35.6 along a, with a harmonic mean of 27.9."]}, "run_times": {"this_property": ["r²SCAN single point with band energies (8 atoms, 240 k-points, bands at 90 k-points): 30 s on 4 vCPUs (AMD EPYC).", "r²SCAN single point with band energies, 6 runs (8 atoms, 240 k-points): from 16 s (bands at 228 k-points) to 44 s (bands at 1,400 k-points) on 16 vCPUs (AMD EPYC), summing to 2.7 min.", "BoltzTraP2, band interpolation and Boltzmann transport, 4 runs (8 atoms): from 6 s (4 bands, 90 irreducible k-points) to 16 s (5 bands, 1,400 irreducible k-points) on 4 vCPUs (AMD EPYC), summing to 39 s.", "Together these used 48 vCPU-minutes."]}}